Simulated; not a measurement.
{"formula": "Ca2Ga5Al3", "space_group": "P-4m2", "property": "orbital make-up of the electronic states", "method": {"name": "r²SCAN, with Löwdin's projections of the states", "program": "our DFT code", "known_error": "In our tests on 61 crystals, our DFT code and VASP agreed within 0.05 eV on a centre and 1 point on a share nine times in ten, but another choice of orbitals often changes a share by 10 to 60% of itself, and typically moves a centre by 0.1 eV, or by 0.3 for an early metal's d and 0.7 for a metal's p."}, "notes": ["Our DFT code projects the states on free atoms' orbitals, made orthogonal by Löwdin's method, and our own script averages over energy, so counts and shares are approximate.", "A shell's centre is the mean energy of the middle 80% of its filled states, over all its element's atoms, and its marks are the means around their 10% and 90% points. Its count includes its share of the bonds, so a formally empty shell has one too.", "Energies are from the Fermi level, and states are counted down to −17 eV. A shell may have gaps between its marks, so its centre is a mean and needn't be a level. Weight in a distant band can pull a mark far out, and the centre too.", "Densities of states are of both spins, and are converged to about 5%, except beside narrow peaks and in dips. Those at the Fermi level are averaged over about 0.1 eV, so beside a steep edge they take in its tail.", "The rest of the states lies in shells that aren't named, such as most elements' outer s, or in no orbital, as between the atoms. Most metals' empty p shells aren't projected on, so their neighbours' counts and shares take in part of that weight.", "The empty d shell of Ca is projected on for the shares, and not for the counts.", "The d shell of Ca is wide enough to take in part of the neighbours' states, so its weight at the Fermi level can be too high."], "values": {"filled_shells": {"Ga 4s": {"electrons_per_atom": 1.1, "centre_eV": -6.81, "lower_mark_eV": -10.2, "upper_mark_eV": -2.2}, "Ga 4p": {"electrons_per_atom": 2.3, "centre_eV": -3.67, "lower_mark_eV": -8.3, "upper_mark_eV": -1.0}, "Al 3p": {"electrons_per_atom": 2.4, "centre_eV": -3.49, "lower_mark_eV": -7.9, "upper_mark_eV": -0.9}}, "states_at_the_fermi_level_per_eV_per_atom": 0.18, "mean_states_per_eV_per_atom_in_ranges_from_the_fermi_level": {"−1.5 to 0 eV": 0.29, "−0.3 to 0 eV": 0.2, "0 to 0.3 eV": 0.18, "0 to 1.5 eV": 0.4}, "shares_at_the_fermi_level_percent": {"Ga 4p": 39, "Al 3p": 25, "Ca 3d": 14, "Ga 4s": 13, "the rest": 9}, "states_at_the_fermi_level_per_eV_per_atom_of_its_element": {"Ca 3d": 0.12, "Ga 4s": 0.046, "Ga 4p": 0.14, "Al 3p": 0.15}}, "structure": {"cell": {"a": 4.34, "c": 10.779}, "sites": [["Ca", "2g", 0, 0.5, 0.244], ["Ga", "1a", 0, 0, 0], ["Ga", "1b", 0.5, 0.5, 0], ["Ga", "1c", 0.5, 0.5, 0.5], ["Ga", "2g", 0, 0.5, 0.8675], ["Al", "1d", 0, 0, 0.5], ["Al", "2g", 0, 0.5, 0.6374]], "relaxed_in": "r²SCAN", "starting_structure": "a calculated one from the Alexandria database"}, "ground_state": {"method": "r²SCAN", "program": "our DFT code", "energy_above_hull_meV_per_atom": 65, "magnetic_order": "none"}, "notes_on_the_results": {"notes": ["Within 1.5 eV of the Fermi level the density of states, per eV and atom and averaged over about 0.1 eV, is highest (0.66) at +0.90 eV. Within 1.5 eV of the Fermi level it is lowest (0.17) at +0.10 eV."]}, "run_times": {"this_property": ["Our DFT code, r²SCAN single point with density of states, 2 runs (10 atoms, 256 k-points, 1,350-point k-mesh for the density of states): 13 to 47 s each on 16 vCPUs.", "Of these, the runs added for the analysis of the shells (methods run: r²SCAN) used 3.5 vCPU-minutes.", "Of these, the runs added for the analysis of the Fermi level (methods run: r²SCAN) used 13 vCPU-minutes.", "A calculation may also rest on runs that weren't added for it."]}}